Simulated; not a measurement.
{"formula": "Re2Te3Se", "space_group": "P-1", "property": "relaxed structure and formation energy", "method": {"name": "r²SCAN+rVV10", "program": "our DFT code", "known_error": "On layered crystals in our tests, it missed measured formation enthalpies by 0.08 eV per atom and volumes by 1.9% on average. Its competing phases and elements may have used any of our builds. Put on one zero, their energies agreed within 0.13 meV per atom in nine of ten, but about one magnetic run in fifty ended in another state."}, "notes": ["A learned potential took the relaxation's first steps, and DFT finished it. No distortion of lower symmetry was looked for, except any that an order of spins or orbitals brings, so the crystal may be unstable against one.", "The values with spin–orbit coupling rest on a further run, with no atom moved. All the others leave it out. In our tests on six compounds, our DFT code and VASP differed by 0.01 eV per atom on average in the coupling's effect on the formation energy.", "The hull is built from a list of measured and predicted phases of these elements, in the same method. Most of those were relaxed by a learned potential and then loosely by DFT, which in a few left the potential's cell as it was.", "In our tests the cohesive energies of 22 transition metals missed by 0.4 eV per atom on average, and a compound carries its elements' errors in proportion.", "A label such as Re1 counts that element's sites, in the structure's order.", "The formation energy is relative to hcp Re, trigonal Te and trigonal Se.", "Our list of phases has no other structure of this formula, so none was compared.", "Without spin–orbit coupling, a narrow gap in r²SCAN+rVV10 of a compound of Sb, Te, Hg or Tl can be too wide as well as too narrow."], "caution": "Some of these results are doubtful; see the notes after them.", "structure": {"cell": {"a": 6.949, "b": 7.117, "c": 7.159, "alpha": 75.02, "beta": 76.74, "gamma": 61.08}, "sites": [["Re", "2i", 0.0108, 0.3002, 0.0039], ["Re", "2i", 0.4207, 0.3223, 0.0109], ["Te", "2i", 0.157, 0.866, 0.1931], ["Te", "2i", 0.3535, 0.6566, 0.7348], ["Te", "2i", 0.3881, 0.1044, 0.7769], ["Se", "2i", 0.1031, 0.3916, 0.2711]], "relaxed_in": "r²SCAN+rVV10", "before_relaxation": {"source": "a calculated one from the Open Quantum Materials Database", "space_group": "P-1", "cell": {"a": 6.998, "b": 7.158, "c": 7.602, "alpha": 73.06, "beta": 77.15, "gamma": 61.21}, "sites": [["Re", "2i", 0.0114, 0.2991, 0.0045], ["Re", "2i", 0.4206, 0.3232, 0.0106], ["Te", "2i", 0.1641, 0.8552, 0.1826], ["Te", "2i", 0.3452, 0.6715, 0.7463], ["Te", "2i", 0.3819, 0.1143, 0.7883], ["Se", "2i", 0.1104, 0.3804, 0.2592]]}}, "values": {"formation_energy_eV_per_atom": -0.208, "energy_above_hull_meV_per_atom": 37, "cohesive_energy_eV_per_atom": 4.58, "band_gap_eV": 0.57, "gap_is_direct": false, "least_direct_gap_eV": 0.94, "density_g_per_cm3": 9.33, "volume_Å3_per_atom": 24.76, "magnetic_order": "none", "formation_energy_with_spin_orbit_eV_per_atom": -0.174, "band_gap_with_spin_orbit_eV": 0.51, "least_direct_gap_with_spin_orbit_eV": 0.88, "dimensions_of_bonding": 2, "is_polar": false, "nearest_neighbours_Å": {"Re–Se": 2.47, "Re–Te": 2.59}, "neighbours": {"Re1": "2 Se at 2.47 Å, 4 Te at 2.67 to 2.80 Å and 3 Re (1 at 2.76, 1 at 2.90 and 1 at 2.94 Å) [ReSe₂Te₄ octahedron, angles 77 to 112°]", "Re2": "1 Se at 2.47 Å, 5 Te at 2.59 to 2.82 Å and 3 Re (1 at 2.90, 1 at 2.94 and 1 at 3.17 Å) [ReSeTe₅ octahedron, angles 75 to 112°]", "Te1": "3 Re (1 at 2.77, 1 at 2.79 and 1 at 2.80 Å) and 1 Te at 3.33 Å", "Te2": "3 Re (1 at 2.59, 1 at 2.72 and 1 at 2.73 Å)", "Te3": "3 Re (2 at 2.67 and 1 at 2.82 Å) and 4 Te at 3.33 to 3.52 Å", "Se": "3 Re at 2.47 Å"}, "lowest_mixture_of_other_formulas": [{"formula": "Re2Te5", "space_group": "Pbca", "share_of_atoms": 0.496, "formation_energy_eV_per_atom": -0.178}, {"formula": "Re6Te7Se8", "space_group": "Pbca", "share_of_atoms": 0.438, "formation_energy_eV_per_atom": -0.358, "structure_is_from": "the Materials Project"}, {"formula": "Re", "share_of_atoms": 0.067}], "energy_above_that_mixture_meV_per_atom": 37}, "notes_on_the_results": {"notes": ["With a gap as narrow as this crystal's, r²SCAN+rVV10 can put the wrong valley lowest, as it does in Ge.", "Through its 4 Te and 2 Se, Re1 shares edges with 6 Re. Through its 5 Te and 1 Se, Re2 shares edges with 6 Re.", "The strongest bonds, judged by their lengths, form layers, and the shortest contact between those is Se–Se at 3.67 Å.", "No moments survive from a start with parallel spins.", "The band gap is indirect, from a point near k = (0.25, 0.17, 0.12) to a point near k = (−0.2, 0.4, 0.3). The least direct gap lies at a point near k = (0.35, 0.16, 0.11). Here k is in the reciprocal axes of the conventional cell."]}, "run_times": {"relaxation_and_ground_state": ["The learned potential PET-MAD, first guess at the structure, which DFT may not use (12 atoms): 13 s on 4 vCPUs (Intel Xeon).", "Our DFT code, r²SCAN+rVV10 single point, 2 runs (12 atoms): 6 s (48 k-points, spin-polarised) and 20 s (192 k-points) on 16 vCPUs.", "Our DFT code, r²SCAN+rVV10 single point (12 atoms, 48 k-points): 17 s on 4 vCPUs (Intel Xeon).", "Our DFT code, r²SCAN+rVV10 relaxation, 2 runs (12 atoms): 35 s (64 k-points, 8 steps) and 67 s (150 k-points, 2 steps) on 16 vCPUs (Intel Xeon).", "Our DFT code, r²SCAN+rVV10 single point with band energies, 3 runs (12 atoms, 100 k-points): from 15 s (bands at 15 k-points) to 50 s (bands at 67 k-points) on 16 vCPUs (Intel Xeon), summing to 1.8 min.", "Our DFT code, r²SCAN+rVV10+SOC single point with band energies (12 atoms, 48 k-points, bands at 15 k-points): 32 s on 16 vCPUs (Intel Xeon).", "Together these used 74 vCPU-minutes."]}}